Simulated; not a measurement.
{"formula": "C24H20Cl2N4", "space_group": "P-1", "property": "band gap", "method": {"name": "HSE06, without phonons or spin–orbit coupling, but for the values that name the coupling", "program": "dft", "known_error": ""}, "notes": ["Coordinates of k are in the reciprocal axes of the conventional cell."], "values": {"band_gap_eV": 3.21, "gap_type": "indirect", "valence_top_at": "zone-boundary point k = (0.5, 0.5, 0.5)", "conduction_bottom_at": "zone-boundary point k = (0, 0, 0.5)", "least_direct_gap_eV": 3.38, "least_direct_gap_at": "zone-boundary point k = (0.5, 0.5, 0)", "band_gap_with_spin_orbit_eV": 3.21}, "structure": {"cell": {"a": 4.2, "b": 7.043, "c": 16.862, "alpha": 84.42, "beta": 85.28, "gamma": 76.84}, "sites": [["C", "2i", 0.0316, 0.2781, 0.329], ["C", "2i", 0.0251, 0.8941, 0.6995], ["C", "2i", 0.1156, 0.5471, 0.7107], ["C", "2i", 0.1913, 0.8113, 0.0725], ["C", "2i", 0.23, 0.2725, 0.3969], ["C", "2i", 0.3021, 0.5444, 0.7763], ["C", "2i", 0.3409, 0.4421, 0.0933], ["C", "2i", 0.3302, 0.728, 0.8004], ["C", "2i", 0.3628, 0.6259, 0.1168], ["C", "2i", 0.446, 0.4062, 0.4953], ["C", "2i", 0.4583, 0.3696, 0.8187], ["C", "2i", 0.489, 0.2694, 0.1333], ["H", "2i", -0.0106, 0.2161, 0.9653], ["H", "2i", 0.083, 0.4112, 0.691], ["H", "2i", 0.1977, 0.4388, 0.0429], ["H", "2i", 0.0673, 0.9181, 0.1142], ["H", "2i", 0.3649, 0.8774, 0.0334], ["H", "2i", 0.2887, 0.3748, 0.5479], ["H", "2i", 0.3519, 0.127, 0.4222], ["H", "2i", 0.3399, 0.7168, 0.5072], ["H", "2i", 0.4355, 0.2312, 0.7989], ["H", "2i", 0.4651, 0.1292, 0.116], ["N", "2i", 0.1919, 0.9006, 0.7604], ["N", "2i", 0.2575, 0.4282, 0.4255], ["Cl", "2i", 0.1306, 0.88, 0.3516]], "relaxed_in": "r²SCAN+rVV10", "starting_structure": "a measured one from the Crystallography Open Database"}, "ground_state": {"method": "r²SCAN+rVV10", "program": "dft", "energy_above_hull_meV_per_atom": 251, "band_gap_eV": 2.53, "magnetic_order": "none"}, "notes_on_the_results": {"notes": ["Spin–orbit coupling doesn't change the gap in r²SCAN on this structure, and so is taken not to change HSE06's.", "The remaining notes are on the crystal's structure and ground state.", "Its volume ends 8% smaller than in the measured structure from which it began. The calculation leaves out thermal and zero-point expansion."]}, "run_times": {"this_property": ["HSE06 single point with band energies (50 atoms, 24 k-points, bands at 6 k-points): 38 s on 32 vCPUs (AMD EPYC).", "r²SCAN single point, 2 runs (50 atoms): 7 s (24 k-points) and 29 s (84 k-points) on 16 vCPUs.", "r²SCAN single point with band energies, 3 runs (50 atoms, 24 k-points): from 10 s (bands at 44 k-points) to 15 s (bands at 84 k-points) on 16 vCPUs, summing to 36 s.", "r²SCAN+SOC single point with band energies (50 atoms, 24 k-points, with a search for the band edges over many further k-points): 20 s on 16 vCPUs (AMD EPYC).", "Together these used 45 vCPU-minutes.", "Of these, the runs added for a study of the band edges with spin–orbit coupling (methods run: r²SCAN, r²SCAN+SOC) used 25 vCPU-minutes.", "A calculation may also rest on runs that weren't added for it."]}}